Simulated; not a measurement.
{"formula": "NaCaVO4", "space_group": "Cmcm", "property": "effective masses", "method": {"name": "r²SCAN without spin–orbit coupling or phonons, as the bare bands' conductivity masses, averaged over each edge's carriers at 300 K", "program": "The DFT code and BoltzTraP2 26.3.1"}, "notes": ["A carrier's mass is the harmonic mean over directions.", "The distance to the next band is the least at one k-point, among the states within 0.1 eV of the edge.", "Coordinates of k are in the reciprocal axes of the conventional cell.", "The remaining notes are on the crystal's structure and ground state.", "In a chromate or an alkali metal's vanadate, the gap in r²SCAN can be too wide, as four were by 15 to 23% in our tests."], "caution": "Some of these results are doubtful; see the notes after them.", "values": {"electron_mass_mₑ": 4.3, "electron_masses_by_direction_mₑ": {"along c": 3.6, "along a": 4.7, "along b": 4.7}, "electron_density_of_states_mass_mₑ": 7.9, "effective_density_of_conduction_states_at_300_K_per_cm3": 5.5e+20, "conduction_bottom_at": "zone-boundary point k = (0, 1, 0)", "distance_to_the_next_conduction_band_eV": 0.0, "hole_mass_mₑ": 3.5, "hole_masses_by_direction_mₑ": {"along a": 1.9, "along b": 4.7, "along c": 8.3}, "hole_density_of_states_mass_mₑ": 3.9, "effective_density_of_valence_states_at_300_K_per_cm3": 1.9e+20, "valence_top_at": "zone-boundary point k = (0, 1, 0)", "distance_to_the_next_valence_band_eV": 0.0}, "structure": {"cell": {"a": 5.917, "b": 9.263, "c": 7.081}, "sites": [["Na", "4a", 0, 0, 0], ["Ca", "4c", 0, 0.3192, 0.25], ["V", "4c", 0, 0.6453, 0.25], ["O", "8f", 0, 0.2477, 0.5549], ["O", "8g", 0.228, 0.531, 0.25]], "relaxed_in": "r²SCAN", "starting_structure": "a calculated one from the Materials Project"}, "ground_state": {"method": "r²SCAN", "program": "dft", "energy_above_hull_meV_per_atom": 92, "magnetic_order": "none"}, "notes_on_the_results": {"notes": ["The remaining notes are on the crystal's structure and ground state.", "The crystal lies 92 meV per atom above another structure of this formula, one built by analogy with a form of NaCaAsO₄, in space group Pnma."], "on_the_method": {"known_error": "We have no test on bands as narrow as its electrons' and holes', whose masses depend strongly on the functional, and whose real carriers often hop as small polarons."}}, "run_times": {"this_property": ["r²SCAN single point with band energies, 2 runs (14 atoms, 48 k-points): 8 s (bands at 1 k-point) and 17 s (bands at 60 k-points) on 4 vCPUs (AMD EPYC).", "r²SCAN single point with band energies, 4 runs (14 atoms, 48 k-points): from 8 s (bands at 100 k-points) to 16 s (bands at 293 k-points) on 16 vCPUs (AMD EPYC), summing to 46 s.", "BoltzTraP2, band interpolation and Boltzmann transport (14 atoms, 8 bands, 417 irreducible k-points): 7 s on 4 vCPUs (AMD EPYC).", "Together these used 14 vCPU-minutes."]}}